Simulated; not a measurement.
{"formula": "Na2Sn2S3", "space_group": "Cm", "property": "relaxed structure and formation energy", "method": {"name": "r²SCAN+rVV10", "program": "dft", "known_error": "On layered crystals in our tests, it missed measured formation enthalpies by 0.08 eV per atom and volumes by 1.9% on average. Its competing phases and elements may have used any of our builds. Put on one zero, their energies agreed within 0.13 meV per atom in nine of ten, but about one magnetic run in fifty ended in another state."}, "notes": ["A learned potential took the relaxation's first steps, and DFT finished it. No distortion of lower symmetry was looked for, except any that an order of spins or orbitals brings, so the crystal may be unstable against one.", "The values with spin–orbit coupling rest on a further run, with no atom moved. All the others leave it out.", "The hull is built from a list of measured and predicted phases of these elements, in the same method. Most of those were relaxed by a learned potential and then loosely by DFT, which in a few left the potential's cell as it was.", "A label such as Na1 counts that element's sites, in the structure's order.", "The formation energy is relative to bcc Na, grey Sn and orthorhombic S₈.", "The gap in r²SCAN+rVV10 is typically 20 to 30% too narrow, by our tests."], "caution": "Some of these results are doubtful; see the notes after them.", "values": {"formation_energy_eV_per_atom": -0.893, "energy_above_hull_meV_per_atom": 10, "cohesive_energy_eV_per_atom": 3.53, "band_gap_eV": 1.59, "gap_is_direct": false, "least_direct_gap_eV": 1.64, "density_g_per_cm3": 3.56, "volume_Å3_per_atom": 25.29, "magnetic_order": "none", "formation_energy_with_spin_orbit_eV_per_atom": -0.888, "band_gap_with_spin_orbit_eV": 1.58, "least_direct_gap_with_spin_orbit_eV": 1.63, "dimensions_of_bonding": 2, "is_polar": true, "nearest_neighbours_Å": {"Sn–S": 2.52, "Na–S": 2.7}, "neighbours": {"Na1 and Na3": "6 S at 2.70 to 3.17 Å [NaS₆ octahedron, uneven bonds, angles 78 to 100°]", "Na2": "3 S (2 at 2.75 and 1 at 2.76 Å) [NaS₃, with angles of 102 and 103°]", "Sn1": "3 S (1 at 2.57 and 2 at 2.61 Å) [SnS₃ trigonal pyramid]", "Sn2": "3 S (1 at 2.52, 1 at 2.56 and 1 at 2.58 Å) [SnS₃ trigonal pyramid]", "S1 and S4": "2 Sn at 2.52 to 2.58 Å and 3 Na at 2.70 to 2.96 Å", "S2 and S3": "2 Sn at 2.57 to 2.61 Å and 4 Na at 2.72 to 3.17 Å"}, "shortest_distances_of_other_pairs_Å": {"Sn–Sn": 3.36, "Na–Sn": 3.38, "Na–Na": 3.77}, "lowest_mixture_of_other_formulas": [{"formula": "Na2SnS3", "space_group": "C2/c", "share_of_atoms": 0.857, "formation_energy_eV_per_atom": -1.053, "structure_is_by_analogy": true}, {"formula": "Sn", "share_of_atoms": 0.143}], "energy_above_that_mixture_meV_per_atom": 10}, "structure": {"cell": {"a": 6.882, "b": 11.765, "c": 8.971, "beta": 102.83}, "sites": [["Na", "2a", 0, 0, 0], ["Na", "2a", 0.2448, 0, 0.6477], ["Na", "4b", 0.0277, 0.3385, 0.0011], ["Sn", "4b", 0.2326, 0.3365, 0.6263], ["Sn", "4b", 0.2948, 0.1605, 0.3462], ["S", "2a", 0.3732, 0, 0.1761], ["S", "2a", 0.642, 0, 0.7958], ["S", "4b", 0.1002, 0.1825, 0.7804], ["S", "4b", 0.4273, 0.3176, 0.2057]], "relaxed_in": "r²SCAN+rVV10", "before_relaxation": {"source": "a guess, made by putting other elements into another crystal's structure, and relaxing or resizing it with learned potentials", "space_group": "P1", "cell": {"a": 6.823, "b": 6.859, "c": 9.071, "alpha": 95.45, "beta": 96.57, "gamma": 119.33}, "sites": [["Na", "1a", 0, 0, 0], ["Na", "1a", 0.1305, 0.4518, 0.3548], ["Na", "1a", 0.3791, 0.7013, 0.008], ["Na", "1a", 0.68, 0.323, 0], ["Sn", "1a", 0.2444, 0.2471, 0.6625], ["Sn", "1a", 0.4845, 0.1346, 0.38], ["Sn", "1a", 0.8124, 0.804, 0.3792], ["Sn", "1a", 0.9262, 0.5677, 0.6622], ["S", "1a", 0.0101, 0.3308, 0.8336], ["S", "1a", 0.1031, 0.7903, 0.2297], ["S", "1a", 0.2654, 0.9551, 0.8025], ["S", "1a", 0.4677, 0.4242, 0.228], ["S", "1a", 0.6329, 0.5872, 0.8001], ["S", "1a", 0.7356, 0.0581, 0.2119]]}}, "notes_on_the_results": {"notes": ["The crystal's relaxation began in space group P1 with 14 atoms in the primitive cell, and ended within 0.03 Å of the higher symmetry of space group Cm.", "Through their 6 S, Na1 and Na3 each share edges with 7 Na and 4 Sn, and corners with 1 Na (Na–S–Na 162 to 167°) and 4 Sn. Through its 3 S, Na2 shares edges with 3 Na, and corners with 3 Na (Na–S–Na 162 to 167°) and 6 Sn. Through its 3 S, Sn1 shares edges with 3 Na, and corners with 6 Na and 3 Sn (Sn–S–Sn 95 to 101°). Through its 3 S, Sn2 shares edges with 3 Na, and corners with 3 Na and 3 Sn (Sn–S–Sn 95 to 105°).", "The strongest bonds, judged by their lengths, form layers, and the shortest contact between those is Sn–Sn at 3.36 Å.", "Learned potentials relaxed some other structures of this formula and put them higher, and DFT didn't calculate them, so one may still be lower.", "No moments survive from a start with parallel spins.", "The band gap is indirect, from the zone-boundary point k = (0, 1, 0.5) to a point near k = (0.15, 0.98, 0.24). At their nearest, the two edges' k-points lie 0.21 Å⁻¹ apart. The least direct gap lies at the zone-boundary point k = (0, 1, 0.5). Here k is in the reciprocal axes of the conventional cell."]}, "run_times": {"relaxation_and_ground_state": ["The learned potential PET-MAD, first guess at the structure, which DFT may not use (14 atoms): 12 s on 4 vCPUs (AMD EPYC).", "r²SCAN+rVV10 single point (14 atoms, 32 k-points, spin-polarised): 6 s on 16 vCPUs (AMD EPYC).", "r²SCAN+rVV10 single point (14 atoms, 18 k-points): 9 s on 4 vCPUs (AMD EPYC).", "r²SCAN+rVV10 relaxation, 2 runs (14 atoms): 17 s (32 k-points, 8 steps) and 34 s (144 k-points, 2 steps) on 16 vCPUs.", "r²SCAN+rVV10 single point with band energies, 3 runs (14 atoms, 48 k-points): from 7 s (bands at 30 k-points) to 22 s (bands at 105 k-points) on 16 vCPUs, summing to 45 s.", "r²SCAN+rVV10+SOC single point with band energies (14 atoms, 18 k-points, bands at 12 k-points): 11 s on 16 vCPUs (AMD EPYC).", "Together these used 32 vCPU-minutes."]}}